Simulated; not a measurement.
{"material": "amorphous As₂₂Se₄₀Te₃₈", "family": "infrared chalcogenide glasses", "design": {"base": "Te", "second": "Se", "second_percent": 40, "third": "As", "third_percent": 22, "fourth": null, "fourth_percent": 0}, "nominal_atomic_percent": {"As": 22.0, "Se": 40.0, "Te": 38.0}, "method": "One cell of this glass, which learned potentials quenched from the melt and DFT then relaxed. One cell's values scatter about the glass's. The melts were cooled under a load, which was chosen to bring six trial glasses near their measured densities. So fast a quench leaves more disorder than a real glass has, and the composition may really crystallise or unmix. VASP then calculated the cells in r²SCAN+rVV10 at one k-point, without spin. A cell counts as relaxed if no force is over 0.15 eV/Å. A learned potential proposes how the ions follow a strain or a field, and directions in which it slides are pinned. That can leave one cell's modulus a fifth too high. The moduli are Voigt's averages, an upper bound. Neighbours are counted within 0.4 Å of the sum of their covalent radii but not across four-membered rings, and their means are over the atoms. The mean bond length averages each kind of bond's median. The formation energy is from the elements' crystals and molecules, whose runs had their own cutoff and k-meshes, with no correction. The electrons' responses are plain r²SCAN's. The spectrum is of independent electrons on a finer mesh, with the empty bands raised by HSE06's shift. Tauc's line is fitted where α is 100,000 to 400,000 per cm. The index is at 1550 nm, from that spectrum alone. The index leaves out the defects' absorption, below the Tauc gap or under 0.25 eV in r²SCAN. A nearly gapless cell's index can be a fifth from the others'.", "check_against_measurements": {"summary": "Against measurements on chalcogenide films and glasses, this method's mean error, and its root-mean-square error in a change, were: density 3% low and 4% (32 cases, and 1 with no value); Young's modulus 14% low and 20% (32 cases); index 7% high and 11% (18 cases); dielectric constant κ 4% high and 24% (8 cases, and 2 with no value); Tauc gap 22% low and 29% (27 cases). Over amorphous materials of all sorts, they were 1% high and 2% for 50 bond lengths, and 1% high and 13% for 53 coordination numbers. Between like materials the Tauc gap did no better than predicting no change. There were too few cases to judge dielectric constant κ. No formation energy or thermal conductivity was compared.", "properties": {"density": {"bar": "met", "least_change_taken_as_resolved": "10%"}, "Young's modulus": {"bar": "missed, with an error in a change of 20%, against a bar of 13% and 44% for predicting no change", "least_change_taken_as_resolved": "22%"}, "refractive index": {"bar": "missed, with an error in a change of 11%, against a bar of 3.5% and 22% for predicting no change", "least_change_taken_as_resolved": "13%"}, "mean bond length": {"bar": "missed, with an error in a change of 2.7% among films, against a bar of 2% and 22% for predicting no change", "least_change_taken_as_resolved": "4%"}, "mean coordination number": {"bar": "missed, with an error in a change of 13% (15% among films), against a bar of 10% and 69% for predicting no change", "least_change_taken_as_resolved": "17%"}}, "failed": {"Tauc gap, between like materials": "an error in a change of 29%, against a bar of 9% and 24% for predicting no change"}}, "atoms_in_the_cell": {"As": 22, "Se": 40, "Te": 38}, "density_g_per_cm3": 5.073, "youngs_modulus_gpa": 17.968, "mean_coordination": 2.3, "mean_bond_length_angstrom": 2.57, "formation_energy_ev_per_atom": 0.05, "bulk_modulus_gpa": 13.56, "shear_modulus_gpa": 7.024, "failures": [], "structure_from_the_learned_potential": {"cubic_cell_side_angstrom": 14.596, "positions_angstrom": {"As": [[6.075, 5.193, 8.316], [12.481, 13.319, 8.361], [11.942, 6.223, 1.663], [14.295, 3.663, 1.875], [5.294, 4.698, 4.766], [7.143, 11.445, 6.196], [9.839, 8.764, 0.635], [1.408, 8.26, 5.788], [12.066, 4.748, 10.712], [6.995, 1.464, 9.073], [3.121, 4.523, 13.692], [13.264, 13.573, 6.045], [0.911, 10.694, 8.054], [7.136, 11.713, 2.603], [8.349, 4.445, 3.542], [14.418, 13.491, 13.327], [2.268, 13.889, 10.928], [9.988, 13.428, 3.244], [9.804, 2.77, 12.808], [14.522, 2.72, 13.062], [4.167, 0.973, 7.451], [12.905, 11.39, 3.746]], "Se": [[9.446, 7.234, 10.365], [6.999, 6.346, 4.398], [11.932, 3.934, 2.485], [10.701, 0.906, 14.012], [0.446, 8.025, 11.7], [0.964, 0.363, 9.131], [9.355, 11.955, 1.453], [6.685, 6.345, 0.923], [0.948, 8.234, 8.171], [11.894, 4.144, 13.011], [6.392, 1.665, 6.731], [2.422, 2.435, 12.678], [4.252, 11.511, 3.799], [3.042, 3.668, 1.414], [0.101, 6.63, 13.547], [2.961, 2.974, 6.789], [4.647, 1.456, 9.751], [4.699, 11.672, 6.072], [7.573, 10.035, 4.302], [3.983, 12.821, 9.621], [13.024, 13.357, 2.437], [3.353, 11.194, 0.768], [1.313, 10.683, 5.692], [13.871, 0.824, 11.726], [0.903, 12.046, 11.706], [5.873, 6.866, 9.981], [9.26, 3.792, 5.65], [6.31, 3.096, 3.308], [8.529, 13.138, 12.165], [10.753, 11.691, 4.787], [10.447, 7.115, 3.339], [14.239, 1.631, 0.642], [3.843, 7.904, 5.601], [7.534, 3.72, 9.679], [10.085, 1.84, 10.584], [9.678, 9.705, 12.966], [12.287, 12.371, 13.597], [7.023, 9.607, 7.838], [7.615, 13.65, 4.001], [10.174, 6.481, 14.573]], "Te": [[12.013, 7.426, 10.476], [10.884, 14.154, 11.582], [9.307, 6.21, 8.006], [3.479, 4.697, 8.567], [6.801, 6.168, 12.87], [0.958, 11.998, 1.444], [12.869, 10.723, 8.196], [3.331, 5.597, 3.112], [1.321, 14.129, 3.32], [9.454, 1.998, 1.618], [3.65, 10.333, 10.041], [3.969, 7.881, 13.377], [14.58, 4.326, 10.215], [12.272, 1.374, 5.437], [1.216, 13.997, 6.734], [3.577, 0.61, 0.458], [12.101, 9.916, 12.295], [0.612, 2.626, 4.136], [9.896, 13.178, 7.925], [12.875, 9.814, 1.495], [12.745, 5.101, 6.643], [2.934, 7.196, 10.931], [9.57, 1.128, 6.364], [7.125, 8.826, 0.732], [4.007, 8.886, 3.247], [13.482, 2.81, 8.028], [0.512, 5.25, 5.175], [9.699, 8.622, 6.744], [7.193, 0.561, 0.955], [4.064, 0.101, 3.172], [14.339, 7.963, 2.912], [7.133, 0.625, 12.782], [5.47, 3.8, 12.722], [5.908, 10.095, 11.671], [7.668, 11.229, 9.784], [1.666, 7.722, 0.693], [12.017, 8.013, 5.196], [4.637, 12.912, 13.884]]}}, "structure_relaxed_by_dft": {"cubic_cell_side_angstrom": 14.675, "positions_angstrom": {"As": [[6.05, 5.154, 8.324], [12.979, 13.319, 8.588], [11.81, 6.255, 1.559], [14.364, 3.67, 1.843], [5.353, 4.84, 4.788], [7.254, 11.544, 6.252], [9.799, 8.651, 0.556], [1.843, 8.193, 5.671], [12.229, 4.77, 10.83], [6.903, 1.518, 9.374], [3.022, 4.414, 13.857], [13.394, 13.636, 6.164], [1.071, 10.582, 7.974], [7.14, 11.813, 2.65], [8.309, 3.985, 3.627], [14.408, 13.582, 13.249], [2.297, 14.023, 10.923], [10.059, 13.385, 3.183], [9.921, 2.85, 12.962], [14.633, 2.691, 13.219], [4.116, 1.002, 7.547], [13.025, 11.44, 3.744]], "Se": [[9.533, 7.256, 10.358], [7.281, 6.152, 4.169], [12.044, 4.064, 2.569], [10.885, 0.898, 13.963], [0.653, 8.473, 12.025], [1.253, 0.494, 9.024], [9.342, 11.985, 1.362], [6.196, 6.915, 0.75], [0.993, 8.132, 7.962], [11.952, 4.297, 13.157], [6.46, 1.607, 7.022], [2.419, 2.283, 12.902], [4.406, 11.718, 3.878], [3.125, 3.587, 1.499], [14.533, 6.808, 13.496], [3.124, 3.04, 6.603], [4.508, 1.564, 9.841], [4.8, 11.845, 6.155], [7.611, 10.125, 4.352], [4.055, 12.925, 9.693], [13.209, 13.444, 2.467], [3.307, 10.985, 0.813], [1.434, 10.559, 5.581], [13.998, 0.884, 11.75], [0.785, 12.205, 11.539], [5.799, 7.006, 9.819], [9.431, 3.524, 5.661], [6.154, 2.908, 3.558], [8.455, 13.28, 12.3], [10.809, 11.646, 4.683], [10.432, 7.159, 3.329], [14.271, 1.568, 0.694], [4.323, 8.055, 5.596], [7.453, 3.832, 9.88], [10.116, 1.987, 10.671], [9.723, 9.583, 12.936], [12.247, 12.467, 13.524], [7.141, 9.671, 7.842], [7.783, 13.741, 4.053], [9.578, 6.254, 0.366]], "Te": [[12.086, 7.427, 10.472], [10.848, 14.354, 11.589], [9.356, 6.192, 8.026], [3.444, 4.706, 8.492], [6.346, 6.487, 12.573], [0.945, 12.085, 1.54], [13.126, 10.716, 8.187], [3.386, 5.576, 3.103], [1.287, 14.224, 3.418], [9.522, 2.236, 1.613], [3.592, 10.434, 10.029], [3.995, 7.731, 13.406], [0.108, 4.456, 10.394], [12.428, 1.418, 5.667], [1.307, 14.021, 6.619], [3.671, 0.397, 0.609], [12.127, 9.982, 12.215], [0.535, 2.689, 4.143], [10.355, 13.353, 8.439], [12.883, 9.983, 1.477], [12.843, 5.163, 6.768], [2.727, 7.366, 10.876], [9.775, 0.985, 6.613], [7.2, 9.211, 0.562], [4.069, 9.106, 3.274], [13.685, 2.931, 8.235], [0.45, 5.295, 5.166], [9.761, 8.578, 6.703], [7.328, 0.709, 1.079], [4.041, 0.211, 3.385], [14.246, 7.958, 2.817], [7.109, 0.648, 12.909], [5.308, 3.893, 12.658], [5.906, 10.177, 11.606], [7.659, 11.326, 9.796], [1.397, 7.337, 0.806], [12.063, 7.979, 5.175], [4.751, 12.76, 14.248]]}}, "run_times": ["melt and quench on a learned NEP in LAMMPS, and an anneal on PET-MAD-S 1.6, 6 runs (100 atoms): 1,203 to 1,360 s each on 4 vCPUs (AMD EPYC).", "r²SCAN+rVV10 relaxation in VASP, 6 runs (100 atoms): 1,554 to 4,604 s each on 16 vCPUs (AMD EPYC).", "r²SCAN response to a field in VASP, 2 runs (100 atoms): 4,089 to 4,124 s each on 16 vCPUs (AMD EPYC).", "r²SCAN+rVV10 force constants in VASP, 2 runs (100 atoms): 800 to 898 s each on 16 vCPUs (AMD EPYC).", "r²SCAN+rVV10 elastic constants in VASP, 5 runs (100 atoms): 1,216 to 1,756 s each on 16 vCPUs (AMD EPYC).", "HSE06 levels in VASP, 3 runs (100 atoms): 167 to 380 s each on 16 vCPUs (AMD EPYC, Intel Xeon).", "r²SCAN optical spectrum in VASP, 3 runs (100 atoms): 502 to 816 s each on 16 vCPUs (AMD EPYC, Intel Xeon).", "r²SCAN response to a field in VASP, with no result: 176 s on 16 vCPUs (AMD EPYC)."]}